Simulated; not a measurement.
{"formula": "LaCoGaN", "space_group": "P4/nmm", "property": "magnetocrystalline anisotropy and orbital moments", "method": {"name": "r²SCAN with spin–orbit coupling, in the projected form, by second variation, summed by tetrahedra", "program": "dft", "known_error": "On 20 ferromagnetic metals in our tests, given their measured structures and orders, it had the measured easy direction for 16 and the anisotropy constant within a factor of two for 10, but another order can reverse its sign. r²SCAN has no unique form for spins that can tilt. On 60 random magnets with small cells, in the DFT code but with smearing, older PAW data and coarser k-meshes, the spin–orbit part in its multicollinear form, which we trust less, differed from the projected form's by a median of 21%, and had the other sign for 6. In the projected form, second variation came within 10% of self-consistent runs for 56 of the 58 of those that had both."}, "notes": ["The anisotropy is for 0 K, and includes the dipolar energy. We haven't tested the orbital moments against measurements.", "The remaining notes are on the crystal's structure and ground state.", "r²SCAN puts the magnetic metals Cr, Fe and Co too low in energy beside many of their compounds, so this crystal's energy above the hull may be too high."], "caution": "The crystal's structure or ground state is in some doubt; see the notes after the results.", "values": {"anisotropy_constant_MJ_per_m3": 0.052, "anisotropy_energy_meV_per_magnetic_atom": 0.021, "easy_axis": "c", "direction_is_clear_of_the_k_point_error": false, "orbital_moments_μB": {"spins along c": {"Co": 0.032}, "spins along a": {"Co": 0.045}}}, "structure": {"origin_choice": 2, "cell": {"a": 3.908, "c": 8.47}, "sites": [["La", "2c", 0.25, 0.25, 0.3438], ["Co", "2c", 0.25, 0.25, 0.836], ["Ga", "2a", 0.75, 0.25, 0], ["N", "2c", 0.25, 0.25, 0.6288]], "relaxed_in": "r²SCAN", "starting_structure": "a calculated one from the Alexandria database"}, "ground_state": {"method": "r²SCAN", "program": "dft", "energy_above_hull_meV_per_atom": 69, "magnetic_order": "antiferromagnetic", "kind_of_order_is_decided_in_this_method": false}, "notes_on_the_results": {"notes": ["In the calculated order, spins are opposed in half of the Co–Co pairs at 3.91 Å and in none at 5.53 Å. The real crystal's pattern can be another.", "Spin–orbit coupling is added to the collinear state by second variation. In r²SCAN the spin moments within atomic spheres are Co ±0.56, N ±0.04 μB.", "The easy axis comes out as c. Spins at right angles to it, along a, cost 0.0209 meV per magnetic atom more, so K = 0.052 MJ/m³, to within about 0.037 from the k-points and how they are summed. K is too near its error, so which direction is easier isn't settled.", "In meV per magnetic atom, the energy along a less that along c is made of +0.0272 from spin–orbit coupling in second variation with smearing, −0.0056 from removing the smearing and −0.0008 from the dipolar fields between the atoms (without a sample's shape). Half the change in each element's spin–orbit energy is La −0.0076, Co +0.0066, Ga +0.0307, N −0.0024. That splits what two elements cause together equally between them, and would add up to the first part if second order were exact.", "Orbital moments are means over a site's atoms, projected on orthogonalised (Löwdin) atomic orbitals, in second variation, and positive where parallel to the atom's spin.", "The dipolar part is summed over the spin density of the run without spin–orbit coupling. It leaves out each atom's field on itself, taking an atom to be all the points that lie nearest to it. With touching spheres as the atoms, it would be −0.0004 meV per magnetic atom, in place of −0.0008.", "In its projected form, r²SCAN sees the spin density only along the direction that is being tested, so a tilt of the spins away from that direction has no exchange field.", "The moments in this calculation differ from the ground state's by up to 0.11 μB, so it may be in another electronic state, with another anisotropy.", "The finest k-mesh has 3,456 points. The directions' energies are summed on it by tetrahedra, which have no smearing but converge more slowly with the k-mesh. The density, the spin and orbital moments and the elements' shares have a Gaussian smearing of 0.1 eV. The PAW data and the cutoff, of 561 eV, are the defaults of the DFT code.", "The remaining notes are on the crystal's structure and ground state.", "The magnetic order is undecided, since the lowest states are too close to rank with confidence. Only some starts reach its moments, and DFT often gives such a metal moments that the real one lacks, so this one's may not be real."]}, "run_times": {"this_property": ["r²SCAN single point (8 atoms, 432 k-points, spin-polarised): 57 s on 4 vCPUs (Intel Xeon).", "NumPy and SciPy, dipolar sum over the spin density: 5 s on 4 vCPUs (Intel Xeon).", "r²SCAN single point with force-theorem magnetic anisotropy, continued from the converged state (8 atoms, 432 k-points, 3,456-point k-mesh for the non-self-consistent bands, spin-polarised): 5.6 min on 4 vCPUs (Intel Xeon).", "Together these used 27 vCPU-minutes."]}}